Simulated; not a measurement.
{"formula": "Ta3WB4", "space_group": "Amm2", "property": "optical response and colour of a metal", "method": {"name": "r²SCAN", "program": "dft", "known_error": "In our tests on 21 metals, its reflectance near 633 nm missed the measured one by 4 percentage points in the median, but by 19 to 28 in copper, TiN and AuAl₂, and in an earlier test by 38 in VN."}, "notes": ["The spectrum is that of independent particles, without local fields or spin–orbit coupling. The free electrons' damping isn't calculated, but taken as 0.1 eV. The transitions between bands are smeared by 0.1 eV, and their lifetimes, which would smooth peaks and dips, are left out.", "A reflectance is a flat surface's at normal incidence, and the colour is that of its mirror reflection in daylight. They and ε are means over polarisations. The film is free-standing and has that mean ε, and the sunlight is AM1.5G. The sphere is far smaller than the wavelength, and a value for a range is a mean over photon energy.", "The lowest plasmon is taken as the first energy at which ε₁ rises through zero with an ε₂ under 2, or under 5 if that zero is sharp. The strongest peak of energy loss can lie far higher. Over 8 eV ε₁ often grazes zero, so the plasmon can be many eV wide, and another zero could have counted. Its energy hasn't been tested against measurement."], "structure": {"cell": {"a": 6.276, "b": 3.251, "c": 8.613}, "sites": [["Ta", "2a", 0, 0, 0], ["Ta", "4c", 0.2525, 0, 0.2915], ["W", "2b", 0.5, 0, 1.001], ["B", "2a", 0, 0, 0.7062], ["B", "2b", 0.5, 0, 0.7046], ["B", "4c", 0.2516, 0, 0.5844]], "relaxed_in": "r²SCAN", "starting_structure": "a calculated one, made by putting other elements into a structure from the Materials Project or the Crystallography Open Database and relaxing it with the learned potential PET-OMat"}, "values": {"unscreened_plasma_energy_of_free_electrons_eV": 5.46, "least_unscreened_plasma_energy_over_polarisations_eV": 4.8, "polarisation_of_plasmon_and_onset": "along c", "lowest_plasmon_eV": 22.9, "interband_onset_eV": null, "reflectance_percent": {"450 nm": 46, "550 nm": 55, "633 nm": 57, "650 nm": 57}, "permittivity_at_633_nm": {"ε1": -1.2, "ε2": 22}, "interband_ε2": {"0.5 eV": 51, "0.75 eV": 33, "1 eV": 29, "1.25 eV": 27, "1.5 eV": 27, "2 eV": 21, "3 eV": 13, "5 eV": 13}, "plasmonic_quality_−ε1/ε2_at_633_nm": 0.06, "colour_CIELAB": {"L*": 79, "a*": -1, "b*": 8, "C*": 8}, "sunlight_absorbed_by_an_opaque_piece_percent": 41, "daylight_through_a_10_nm_film_percent": 23, "width_of_hyperbolic_range_eV": 0.0, "absorption_of_a_small_sphere_in_water_um2_per_um3": {"400 to 700 nm": 15, "700 to 1350 nm": 5.0}, "mean_interband_ε2_from_800_to_2500_nm": 31}, "ground_state": {"method": "r²SCAN", "program": "dft", "energy_above_hull_meV_per_atom": 1, "magnetic_order": "none"}, "notes_on_the_results": {"notes": ["The DFT code found the electrons' ground state again for the spectrum, with its own PAW datasets, at the structure that an earlier build had relaxed. Since the spectrum nears the absorption edge of a shell in those datasets' cores, the DFT code then generated new datasets on the fly, with more valence electrons, and repeated the SCF. The spectrum is from those. The spectrum's ε₁ includes, at each photon energy, the part from the empty bands above those that are summed, and from the atoms' cores where their datasets allow that.", "The free electrons' plasma energy is 5.46 eV (5.5 along a, 4.8 along b and 6.0 along c). The plasmon is given for light polarised along c, where the crystal conducts best. That polarisation's ε₁ first rises through zero at 2.00 eV, but with an ε₂ of 19 that is too damped to count as a plasmon. The lowest zero that is sharp, or has little loss, is the plasmon at 22.90 eV.", "For light polarised along c, the ε₂ of the transitions between bands is already over 1 at 0.3 eV, the lowest energy that is looked at, so no onset is given. A clear window, in which it stays under 1 just above the plasmon, is looked for only where the plasmon lies under 5 eV.", "At 633 nm, by axis, ε is −6.0 + 24i along a, 2.7 + 24i along b and −0.41 + 19i along c. Depending on the polarisation, it reflects 62% along a, 55% along b and 54% along c, a contrast of 8 points.", "The absorption of a small sphere of it in water has no strong, clear peak between 0.5 and 5 eV, but rises to 37 μm² per μm³ by 5 eV. The sphere's plasmon needs ε₁ near −3.5 and a small ε₂.", "From 1.09 eV to 2.74 eV, ε₁ is negative for one polarisation and positive for another, and that is the widest of several such stretches. But to count as hyperbolic it has to be larger in size than ε₂ in both, and no such range is 0.05 eV wide. Within that stretch it comes nearest at 1.37 eV, where ε is −5.7 + 31i along a, 6.4 + 27i along b and −6.2 + 24i along c."]}, "run_times": {"this_property": ["r²SCAN single point with independent-particle optics (8 atoms, 750 k-points, 51 empty bands, k·p interpolation between the k-points): 74 s on 16 vCPUs (Intel Xeon)."]}}